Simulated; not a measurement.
{"formula": "LaNi2P4", "space_group": "I4/mmm", "property": "optical response and colour of a metal", "method": {"name": "r²SCAN", "program": "dft", "known_error": "In our tests on 21 metals, its reflectance near 633 nm missed the measured one by 4 percentage points in the median, but by 19 to 28 in copper, TiN and AuAl₂, and in an earlier test by 38 in VN."}, "notes": ["The spectrum is that of independent particles, without local fields or spin–orbit coupling. The free electrons' damping isn't calculated, but taken as 0.1 eV. The transitions between bands are smeared by 0.1 eV, and their lifetimes, which would smooth peaks and dips, are left out.", "A reflectance is a flat surface's at normal incidence, and the colour is that of its mirror reflection in daylight. They and ε are means over polarisations. The film is free-standing and has that mean ε, and the sunlight is AM1.5G. The sphere is far smaller than the wavelength, and a value for a range is a mean over photon energy.", "r²SCAN misplaces the f levels of La, so the transitions from or to them are unreliable.", "The lowest plasmon is taken as the first energy at which ε₁ rises through zero with an ε₂ under 2, or under 5 if that zero is sharp. The strongest peak of energy loss can lie far higher. Over 8 eV ε₁ often grazes zero, so the plasmon can be many eV wide, and another zero could have counted. Its energy hasn't been tested against measurement."], "values": {"unscreened_plasma_energy_of_free_electrons_eV": 3.37, "least_unscreened_plasma_energy_over_polarisations_eV": 2.66, "polarisation_of_plasmon_and_onset": "across c", "lowest_plasmon_eV": 15.82, "interband_onset_eV": null, "reflectance_percent": {"450 nm": 46, "550 nm": 47, "633 nm": 46, "650 nm": 46}, "permittivity_at_633_nm": {"ε1": 6.3, "ε2": 17}, "interband_ε2": {"0.5 eV": 6.7, "0.75 eV": 14, "1 eV": 22, "1.25 eV": 26, "1.5 eV": 19, "2 eV": 17, "3 eV": 12, "5 eV": 8.6}, "colour_CIELAB": {"L*": 73, "a*": 1, "b*": 2, "C*": 2}, "sunlight_absorbed_by_an_opaque_piece_percent": 52, "daylight_through_a_10_nm_film_percent": 28, "width_of_hyperbolic_range_eV": 0.0, "absorption_of_a_small_sphere_in_water_um2_per_um3": {"400 to 700 nm": 14, "700 to 1350 nm": 5.5}, "mean_interband_ε2_from_800_to_2500_nm": 19}, "structure": {"cell": {"a": 6.553, "c": 5.428}, "sites": [["La", "2a", 0, 0, 0], ["Ni", "4d", 0, 0.5, 0.25], ["P", "8j", 0.2616, 0.5, 0]], "relaxed_in": "r²SCAN", "starting_structure": "a calculated one from the Alexandria database"}, "ground_state": {"method": "r²SCAN", "program": "dft", "energy_above_hull_meV_per_atom": 45, "magnetic_order": "none"}, "notes_on_the_results": {"notes": ["The free electrons' plasma energy is 3.37 eV (3.7 across c and 2.7 along c). The plasmon is given for light polarised across c, where the crystal conducts best. That polarisation's ε₁ first rises through zero at 0.64 eV, but with an ε₂ of 17 that is too damped to count as a plasmon. The lowest zero that is sharp, or has little loss, is the plasmon at 15.82 eV.", "Up to 8 eV, the mean ε₂ of the transitions between bands has local peaks of 26 at 1.2 eV and 12 at 4.2 eV. For light polarised across c, the ε₂ of the transitions between bands is already over 1 at 0.3 eV, the lowest energy that is looked at, so no onset is given. A clear window, in which it stays under 1 just above the plasmon, is looked for only where the plasmon lies under 5 eV.", "At 633 nm, depending on the polarisation, it reflects 44% across c and 52% along c, a contrast of 9 points by the unrounded values.", "The absorption of a small sphere of it in water has no strong, clear peak between 0.5 and 5 eV, but rises to 50 μm² per μm³ by 5 eV. The sphere's plasmon needs ε₁ near −3.5 and a small ε₂.", "From 5.69 eV to 6.26 eV, ε₁ is negative for one polarisation and positive for another, and that is the widest of several such stretches. But to count as hyperbolic it has to be larger in size than ε₂ in both, and no such range is 0.05 eV wide. Within that stretch it comes nearest at 6.04 eV, where ε is −0.60 + 8.4i across c and 2.8 + 11i along c."]}, "run_times": {"this_property": ["r²SCAN single point with independent-particle optics (7 atoms, 8×8×8 k-mesh, 92 bands, k·p interpolation between the k-points): 57 s on 4 vCPUs (AMD EPYC)."]}}